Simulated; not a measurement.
{"formula": "CsNbV2O8", "space_group": "P2_1/m", "property": "relaxed structure and formation energy", "method": {"name": "r²SCAN", "program": "dft", "known_error": "On oxides and halides in our tests, it missed measured formation enthalpies by 0.07 eV per atom and volumes by 1% on average. Its competing phases and elements may have used any of our builds. Put on one zero, their energies agreed within 0.13 meV per atom in nine of ten, but about one magnetic run in fifty ended in another state."}, "notes": ["The hull is built from a list of measured and predicted phases of these elements, in the same method. Most of those were relaxed by a learned potential and then loosely by DFT, which in a few left the potential's cell as it was.", "In our tests the cohesive energies of 22 transition metals missed by 0.4 eV per atom on average, and a compound carries its elements' errors in proportion.", "A label such as Cs1 counts that element's sites, in the structure's order.", "The formation energy is relative to bcc Cs, bcc Nb, bcc V and O₂ molecules.", "In a chromate or an alkali metal's vanadate, the gap in r²SCAN can be too wide, as four were by 15 to 23% in our tests."], "structure": {"cell": {"a": 9.089, "b": 5.639, "c": 16.676, "beta": 105.87}, "sites": [["Cs", "2e", 0.0836, 0.25, 0.1193], ["Cs", "2e", 0.8979, 0.25, 0.3906], ["Nb", "2e", 0.4229, 0.25, 0.3466], ["Nb", "2e", 0.5599, 0.25, 0.1512], ["V", "2e", 0.1868, 0.25, 0.7932], ["V", "2e", 0.3476, 0.25, 0.5549], ["V", "2e", 0.6682, 0.25, 0.9601], ["V", "2e", 0.8213, 0.25, 0.6602], ["O", "2e", 0.0245, 0.25, 0.7047], ["O", "2e", 0.1312, 0.25, 0.8766], ["O", "2e", 0.1656, 0.25, 0.5462], ["O", "2e", 0.3784, 0.25, 0.4583], ["O", "2e", 0.4582, 0.25, 0.2383], ["O", "2e", 0.6786, 0.25, 0.0643], ["O", "2e", 0.7918, 0.25, 0.561], ["O", "2e", 0.8409, 0.25, 0.9503], ["O", "4f", 0.2554, 0.0056, 0.3096], ["O", "4f", 0.2908, 0.5055, 0.789], ["O", "4f", 0.4261, 0.0041, 0.0886], ["O", "4f", 0.4268, 0.5017, 0.6128]], "relaxed_in": "r²SCAN", "before_relaxation": {"source": "a calculated one from the Materials Project", "space_group": "P2_1/m", "cell": {"a": 9.334, "b": 5.723, "c": 17.092, "beta": 105.8}, "sites": [["Cs", "2e", 0.081, 0.25, 0.1213], ["Cs", "2e", 0.899, 0.25, 0.39], ["Nb", "2e", 0.4244, 0.25, 0.3466], ["Nb", "2e", 0.5583, 0.25, 0.1514], ["V", "2e", 0.1881, 0.25, 0.7945], ["V", "2e", 0.3501, 0.25, 0.5537], ["V", "2e", 0.6655, 0.25, 0.9599], ["V", "2e", 0.8227, 0.25, 0.6616], ["O", "2e", 0.0236, 0.25, 0.7085], ["O", "2e", 0.133, 0.25, 0.8778], ["O", "2e", 0.1691, 0.25, 0.5454], ["O", "2e", 0.3824, 0.25, 0.4582], ["O", "2e", 0.4613, 0.25, 0.2397], ["O", "2e", 0.6698, 0.25, 0.0627], ["O", "2e", 0.8012, 0.25, 0.563], ["O", "2e", 0.8384, 0.25, 0.9518], ["O", "4f", 0.2579, 0.0061, 0.3111], ["O", "4f", 0.2921, 0.5061, 0.7907], ["O", "4f", 0.4264, 0.0042, 0.09], ["O", "4f", 0.4287, 0.5017, 0.6118]]}}, "values": {"formation_energy_eV_per_atom": -2.672, "energy_above_hull_meV_per_atom": 0, "cohesive_energy_eV_per_atom": 5.94, "band_gap_eV": 2.98, "gap_is_direct": false, "least_direct_gap_eV": 3.0, "density_g_per_cm3": 3.68, "volume_Å3_per_atom": 17.13, "magnetic_order": "none", "dimensions_of_bonding": 3, "is_polar": false, "nearest_neighbours_Å": {"V–O": 1.6, "Nb–O": 1.92, "Cs–O": 3.03}, "neighbours": {"Cs1": "11 O at 3.07 to 3.57 Å [1 more O at 4.19 Å]", "Cs2": "10 O at 3.03 to 3.40 Å [2 more O at 3.91 Å]", "Nb1 and Nb2": "6 O at 1.92 to 2.03 Å [NbO₆ octahedron, angles 86 to 93°]", "V1, V2, V3 and V4": "4 O at 1.60 to 1.79 Å [VO₄ tetrahedron, uneven bonds]", "O1": "2 V at 1.78 and 1.79 Å (150° apart) and 2 Cs at 3.40 Å", "O2": "1 V at 1.60 Å and 2 Cs at 3.44 Å", "O3 and O8": "1 V at 1.62 Å and 3 Cs at 3.03 to 3.19 Å", "O4": "1 V at 1.71 Å and 1 Nb at 2.01 Å (V–O–Nb 178°)", "O5": "2 Nb at 1.92 Å (162° apart) and 1 Cs at 3.44 Å", "O6, O9, O10, O11 and O12": "1 V at 1.71 to 1.76 Å, 1 Nb at 1.94 to 2.03 Å (V–O–Nb 144 to 170°) and 1 Cs at 3.25 to 3.57 Å", "O7": "1 V at 1.60 Å and 1 Cs at 3.24 Å"}, "shortest_distances_of_other_pairs_Å": {"V–V": 3.45, "Nb–V": 3.57, "Nb–Nb": 3.79, "Cs–V": 3.86}, "lowest_mixture_of_other_formulas": [{"formula": "Cs3V5O14", "space_group": "P31m", "share_of_atoms": 0.5, "formation_energy_eV_per_atom": -2.556, "structure_is_by_analogy": true}, {"formula": "NbVO5", "space_group": "Pnma", "share_of_atoms": 0.371, "formation_energy_eV_per_atom": -2.718, "structure_is_from": "the Materials Project"}, {"formula": "Cs2Nb4O11", "space_group": "Pnna", "share_of_atoms": 0.129, "formation_energy_eV_per_atom": -2.846, "structure_is_from": "the Materials Project"}], "energy_above_that_mixture_meV_per_atom": -18}, "notes_on_the_results": {"notes": ["DFT reaches this structure both by itself and after a learned potential has taken the relaxation's first steps. No distortion of lower symmetry was looked for, except any that an order of spins or orbitals brings, so the crystal may be unstable against one.", "Through its 6 O, each Nb shares corners with 1 Nb (Nb–O–Nb 162°) and 5 V. Through their 4 O, V1 and V4 each share corners with 2 Nb and 1 V (V–O–V 150°). Through their 4 O, V2 and V3 each share corners with 3 Nb. That count leaves out Cs.", "Another structure of this formula, one from Alexandria in space group P-3m1, lies 4 meV per atom below the crystal, which counts as a tie, and its volume is about 8% larger.", "The relaxed crystal is itself among the listed phases, one from the Materials Project, and the Materials Project or the COD lists a sample in its space group.", "No moments survive from a start with parallel spins.", "The band gap is indirect, from a point near k = (0.5, 0.3, −0.25) to Γ. The least direct gap lies at Γ. Here k is in the reciprocal axes of the conventional cell."]}, "run_times": {"relaxation_and_ground_state": ["The learned potential PET-OMat, first guess at the structure, which DFT may not use (48 atoms): 14 s on 4 vCPUs (Intel Xeon).", "r²SCAN single point, 3 runs (48 atoms): from 11 s (12 k-points, spin-polarised) to 23 s (60 k-points) on 16 vCPUs (AMD EPYC), summing to 49 s.", "r²SCAN relaxation, 2 runs (48 atoms): 17 s (12 k-points, 10 steps) and 23 s (8 k-points, 9 steps) on 16 vCPUs (AMD EPYC).", "r²SCAN single point with band energies, 2 runs (48 atoms, 12 k-points): 25 s (bands at 28 k-points) and 32 s (bands at 51 k-points) on 16 vCPUs (AMD EPYC).", "Together these used 40 vCPU-minutes."]}}